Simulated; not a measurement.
{"formula": "WSe2", "space_group": "P-6m2", "property": "relaxed structure and formation energy", "method": {"name": "r²SCAN+rVV10", "program": "our DFT code", "known_error": "On layered crystals in our tests, it missed measured formation enthalpies by 0.08 eV per atom and volumes by 1.9% on average. Its competing phases and elements may have used any of our builds. Put on one zero, their energies agreed within 0.13 meV per atom in nine of ten, but about one magnetic run in fifty ended in another state."}, "notes": ["A learned potential took the relaxation's first steps, and DFT finished it. No distortion of lower symmetry was looked for, except any that an order of spins or orbitals brings, so the crystal may be unstable against one.", "The values with spin–orbit coupling rest on a further run, with no atom moved. All the others leave it out. In our tests on six compounds, our DFT code and VASP differed by 0.01 eV per atom on average in the coupling's effect on the formation energy.", "The hull is built from a list of measured and predicted phases of these elements, in the same method. Most of those were relaxed by a learned potential and then loosely by DFT, which in a few left the potential's cell as it was.", "In our tests the cohesive energies of 22 transition metals missed by 0.4 eV per atom on average, and a compound carries its elements' errors in proportion.", "A label such as W1 counts that element's sites, in the structure's order.", "The formation energy is relative to bcc W and trigonal Se.", "The list of phases keeps few compounds that are far from stable, so others may well be bound, and the lowest mixture would then be lower.", "The gap in r²SCAN+rVV10 is typically 20 to 30% too narrow, by our tests.", "With spin–orbit coupling a gap in r²SCAN+rVV10 is usually too narrow, so it needn't be nearer the real one than the gap without."], "values": {"formation_energy_eV_per_atom": -0.609, "energy_above_hull_meV_per_atom": 5, "cohesive_energy_eV_per_atom": 5.21, "band_gap_eV": 1.18, "gap_is_direct": false, "least_direct_gap_eV": 1.63, "density_g_per_cm3": 9.07, "volume_Å3_per_atom": 20.86, "magnetic_order": "none", "formation_energy_with_spin_orbit_eV_per_atom": -0.584, "band_gap_with_spin_orbit_eV": 1.06, "least_direct_gap_with_spin_orbit_eV": 1.33, "dimensions_of_bonding": 2, "is_polar": false, "nearest_neighbours_Å": {"W–Se": 2.53}, "neighbours": {"W1, W2 and W3": "6 Se at 2.53 Å and 6 W at 3.30 Å [WSe₆ trigonal prism]", "Se1, Se2, Se3 and Se4": "3 W at 2.53 Å"}, "lowest_mixture_of_other_formulas": [{"formula": "Se", "share_of_atoms": 0.667}, {"formula": "W", "share_of_atoms": 0.333}], "energy_above_that_mixture_meV_per_atom": -609}, "measured": ["Measured on WSe2 (P63/mmc): cohesive energy 5.13 eV per atom (heats of formation).", "Measured on WSe2 (P63/mmc): density 9.2 g/cm³.", "Measured on WSe2 (2H, P63/mmc): density 9.4 g/cm³.", "Measured on WSe2 (hexagonal, P63/mmc): density 9 g/cm³.", "Measured on WSe2 (P63/mmc): formation enthalpy -190.2 kJ/mol (298.15 K, third-law evaluation of vapour pressures at 1173-1423 K, uncertainty 10 kJ/mol, Knudsen effusion).", "Measured on WSe2 (P63/mmc): formation enthalpy -185.5 kJ/mol (powder, 298.15 K, fluorine combustion calorimetry).", "Measured on WSe2 (P63/mmc): formation enthalpy -185.3 kJ/mol (298 K).", "Measured on WSe2 (P-6m2): optical gap 1.67 eV (film, 1 layer, photoluminescence).", "Measured on WSe2 (P-6m2): optical gap 1.65 eV (film, 1 layer, A exciton absorption peak).", "Measured on WSe2 (2H, P63/mmc): smallest direct gap 1.73 eV.", "Measured on WSe2 (2H, P63/mmc): smallest direct gap 1.71 eV (77 K, A exciton transition energy, exciton binding not added).", "Measured on WSe2 (P63/mmc): smallest direct gap 1.69 eV (as the energy of the A exciton, extrapolated to 0 K, by reflectance contrast spectroscopy, on a flake 20 nm thick).", "Measured on WSe2 (P63/mmc): volume 20.26 Å³/atom (diffraction).", "Measured on WSe2 (P63/mmc): volume 20.15 Å³/atom (diffraction)."], "structure": {"cell": {"a": 3.303, "c": 26.503}, "sites": [["W", "1a", 0, 0, 0], ["W", "1d", "1/3", "2/3", 0.5], ["W", "2g", 0, 0, 0.2517], ["Se", "2g", 0, 0, 0.4372], ["Se", "2h", "1/3", "2/3", 0.0628], ["Se", "2i", "2/3", "1/3", 0.1889], ["Se", "2i", "2/3", "1/3", 0.3145]], "relaxed_in": "r²SCAN+rVV10", "before_relaxation": {"source": "a calculated one from the Open Quantum Materials Database", "space_group": "P-6m2", "cell": {"a": 3.324, "c": 27.403}, "sites": [["W", "1a", 0, 0, 0], ["W", "1d", "1/3", "2/3", 0.5], ["W", "2g", 0, 0, 0.2503], ["Se", "2g", 0, 0, 0.4387], ["Se", "2h", "1/3", "2/3", 0.0612], ["Se", "2i", "2/3", "1/3", 0.189], ["Se", "2i", "2/3", "1/3", 0.3115]]}}, "notes_on_the_results": {"notes": ["Through its 6 Se, each W shares edges with 6 W.", "The strongest bonds, judged by their lengths, form layers, and the shortest contact between those is Se–Se at 3.77 Å.", "The crystal lies 5 meV per atom above another structure of this formula, a measured one (COD 9012193) in space group P6_3/mmc. That structure has a formation energy of −0.614 eV per atom and 20.7 Å³ per atom, and is listed with 6 atoms in its primitive cell. On its own mesh of k-points, that structure's gap is 1.1 eV in r²SCAN+rVV10.", "No moments survive from a start with parallel spins.", "The band gap is indirect, from Γ to a point near k = (0.18, 0.18, 0). The least direct gap lies at K. Here k is in the reciprocal axes of the conventional cell."]}, "run_times": {"relaxation_and_ground_state": ["The learned potential PET-MAD, first guess at the structure, which DFT may not use (12 atoms): 17 s on 4 vCPUs (Intel Xeon).", "Our DFT code, r²SCAN+rVV10 single point, 2 runs (12 atoms): 10 s (36 k-points) and 22 s (49 k-points, spin-polarised) on 4 vCPUs (AMD EPYC).", "Our DFT code, r²SCAN+rVV10 relaxation (12 atoms, 49 k-points, 7 steps): 27 s on 4 vCPUs (AMD EPYC).", "Our DFT code, r²SCAN+rVV10 relaxation (12 atoms, 242 k-points, 2 steps): 13 s on 16 vCPUs (AMD EPYC).", "Our DFT code, r²SCAN+rVV10 single point with band energies, 2 runs (12 atoms, 49 k-points): 18 s (bands at 18 k-points) and 30 s (bands at 47 k-points) on 4 vCPUs (AMD EPYC).", "Our DFT code, r²SCAN+rVV10+SOC single point with band energies, 2 runs (12 atoms, 36 k-points): 16 s (with a search for the band edges over many further k-points) and 19 s (bands at 10 k-points) on 16 vCPUs (AMD EPYC).", "Together these used 21 vCPU-minutes."]}}